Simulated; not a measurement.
{"formula": "Na2ZrSeS2", "space_group": "C2/m", "property": "Bader charges", "method": {"name": "r²SCAN, with Bader's analysis of the density", "program": "our DFT code", "known_error": "In our tests on over 100 crystals, our DFT code's and VASP's mean charges of an element differed by 0.01 e in the median, and by about 0.3 e at most, in perchlorates, where our DFT code's match a calculation with all the electrons."}, "notes": ["A Bader charge is not an oxidation state: in a salt it's usually smaller, and in an alloy it also counts how the atoms share the space.", "Our own script averages the atoms' charges, and gives any maximum of the density on a bond between two like atoms of a non-metal or metalloid to those atoms.", "The remaining notes are on the crystal's structure and ground state.", "The gap in r²SCAN is typically 20 to 30% too narrow, by our tests."], "values": {"mean_charges_e": {"Na": 0.86, "Zr": 2.2, "Se": -1.3, "S": -1.31}, "mean_basin_volumes_Å3": {"Na": 9.2, "Zr": 12.9, "Se": 36.4, "S": 32.5}}, "structure": {"cell": {"a": 6.728, "b": 11.809, "c": 7.077, "beta": 109.12}, "sites": [["Na", "2a", 0, 0, 0], ["Na", "2d", 0, 0.5, 0.5], ["Na", "4g", 0, 0.3357, 0], ["Zr", "4h", 0, 0.1744, 0.5], ["Se", "4i", 0.221, 0, 0.7291], ["S", "8j", 0.2435, 0.1814, 0.2816]], "relaxed_in": "r²SCAN", "starting_structure": "a calculated one from the Open Quantum Materials Database"}, "ground_state": {"method": "r²SCAN", "program": "our DFT code", "energy_above_hull_meV_per_atom": 5, "magnetic_order": "none"}, "run_times": {"this_property": ["Our DFT code, r²SCAN single point with Bader charges (12 atoms, 160 k-points): 34 s on 4 vCPUs (Intel Xeon)."]}}